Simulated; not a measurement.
{"formula": "Sr2LaPd4Sn3", "space_group": "P-4m2", "property": "plasma frequency and Fermi velocity", "method": {"name": "r²SCAN", "program": "The DFT code and BoltzTraP2 26.3.1", "known_error": "In our tests on 28 metals, its plasma frequencies missed the measured ones by 13% in the median and were mostly too high, most of all in the magnets Fe and FeSn, at 1.7 and 2.6 times the measured."}, "notes": ["BoltzTraP2 interpolated the bands from 216 irreducible k-points. The sums over the Fermi surface are at 300 K, without spin–orbit coupling. The plasma frequency is Drude's, unscreened. All electrons are taken to have one mean free path λ, which isn't calculated. Correlations that make electrons heavier are left out."], "values": {"plasma_frequency_eV": 3.07, "rms_fermi_velocity_1e5_m_per_s": 4.35, "resistivity_times_mean_free_path_1e-16_ohm_m2": 23.9, "lowest_plasma_frequency_eV": 1.67, "highest_plasma_frequency_eV": 3.57, "resistivity_times_mean_free_path_along_best_axis_1e-16_ohm_m2": 17.9, "resistivity_times_mean_free_path_along_worst_axis_1e-16_ohm_m2": 73.7}, "structure": {"cell": {"a": 4.74, "c": 11.083}, "sites": [["Sr", "2g", 0, 0.5, 0.2786], ["La", "1a", 0, 0, 0], ["Pd", "1c", 0.5, 0.5, 0.5], ["Pd", "1d", 0, 0, 0.5], ["Pd", "2g", 0, 0.5, 0.8531], ["Sn", "1b", 0.5, 0.5, 0], ["Sn", "2g", 0, 0.5, 0.6156]], "relaxed_in": "r²SCAN", "starting_structure": "a calculated one from the Alexandria database"}, "ground_state": {"method": "r²SCAN", "program": "dft", "energy_above_hull_meV_per_atom": 55, "magnetic_order": "none"}, "notes_on_the_results": {"notes": ["The plasma frequency is 3.57 eV in the ab plane and 1.67 along c, with a root mean square of 3.07. On their own k-mesh, these sums have 0.47 states per eV and atom at the Fermi level.", "The resistivity times λ is 17.9 × 10⁻¹⁶ Ω m² in the ab plane and 73.7 along c, with a harmonic mean of 23.9."]}, "run_times": {"this_property": ["r²SCAN single point with band energies (10 atoms, 196 k-points, bands at 40 k-points): 33 s on 4 vCPUs (AMD EPYC).", "r²SCAN single point with band energies, 4 runs (10 atoms, 196 k-points): from 16 s (bands at 92 k-points) to 44 s (bands at 320 k-points) on 16 vCPUs (AMD EPYC), summing to 1.9 min.", "BoltzTraP2, band interpolation and Boltzmann transport, 3 runs (10 atoms): from 2 s (6 bands, 40 irreducible k-points) to 4 s (7 bands, 216 irreducible k-points) on 4 vCPUs (AMD EPYC), summing to 8 s.", "Together these used 33 vCPU-minutes."]}}